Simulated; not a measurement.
{"molecule": "RuOF", "what": "The cross section and rate for the ionisation of fluorooxoruthenium by electrons, with its polarisability, in the gas", "formula": "FORu", "about": "Each species is calculated as one molecule in vacuum, in its lowest form found. Molecules are chosen to fill series, and some have never been made.", "series": ["The ions of MOF, in the gas", "The ions of Ru(O)X, in the gas", "The ions of RuOₙF, in the gas", "The ions of RuOFₙ, in the gas"], "method": {"structure": "The lowest form found of the neutral, a doublet, from starts that the learned potential OrbMol-v2 proposed. It was relaxed in ωB97X-D3(BJ), in PySCF.", "cross_section": "The binary-encounter-Bethe (BEB) model of Kim and Rudd (Phys. Rev. A 50, 3954), a formula with no fitted constant, on the binding and kinetic energies of Hartree–Fock orbitals from PySCF 2.15.1. Those are in def2-TZVP. The highest level is moved to ωB97M-V's vertical ionisation energy, as is any that lies above that, and the others keep Hartree–Fock's energies, which are often too deep. The rates depend strongly on those levels, so they're rougher than the peak. It's the total over all the ions that a collision gives, but leaves out excitation followed by autoionisation. Orbitals of like energies are listed together. Atoms beyond Ne have that basis uncontracted, and SBKJC core potentials, after Huo and Kim (Chem. Phys. Lett. 319, 576). Ionisation from those cores is left out.", "on_G₀W₀'s_levels": "The same sum, on ωB97X-D3(BJ)'s orbitals in that basis, with their binding energies from PySCF's G₀W₀ (density-fitted, by analytic continuation), and with no level moved. Each estimates a band of the photoelectron spectrum, without spin–orbit coupling, though beyond about 20 eV a real band often breaks up into satellites. Levels that DFT puts deeper than 40 eV only keep DFT's energies, and are marked so. A level's make-up is Löwdin's, in the free atoms' orbitals. Each spin has levels of its own, which only roughly stand for the ion's multiplets.", "dipole_and_polarisability": "ωB97M-V without its VV10 term, in PySCF, with all electrons in x2c-TZVPPall and diffuse functions. The polarisability is the electronic part alone, from the dipole in small static fields."}, "checks_against_measurements": ["On 1 measured peak cross section of a transition metal's compound, BEB on Hartree–Fock's levels is off by 0.30 Å² (2.0%), but that is too few to judge. BEB on G₀W₀'s levels is off by 9.7%.", "The rates, and the cross sections away from the peak, aren't checked.", "On 23 measured first photoelectron bands of transition metals' compounds (mostly closed shells), G₀W₀ is off by a mean of 0.25 eV (2.6%) and at most 0.7 eV, which passes the limit of 5% that was set beforehand. Their deeper levels aren't checked.", "On 16 measured polarisabilities (of hydrides, halides, three metallocenes and OsO4), ωB97M-V is off by a mean of 0.31 Å³ (3.6%), which passes the limit of 6% that was set beforehand, as do its trends. It had no case like this one, so this counts as unchecked."], "doubts": ["Some of these results are doubtful; see the notes after them."], "vertical_ionisation_energy_eV": {"ωB97M-V": 9.25, "PBE0-D3(BJ)": 9.29, "r²SCAN-D4": 9.25, "B2GP-PLYP-D3(BJ)": 8.88, "CCSD(T)": 9.12}, "Hartree–Fock_orbitals_[binding_eV,kinetic_eV,electrons]": [[11.4, 85.2, 1, "moved to the ionisation energy"], [12.0, 68.6, 3], [12.5, 70.8, 1], [13.4, 58.8, 2], [14.0, 75.9, 1], [15.1, 80.4, 1], [15.5, 72.3, 1], [16.4, 76.5, 2], [16.8, 66.7, 1], [16.8, 74.7, 1], [18.1, 77.5, 1], [18.6, 74.9, 1], [18.8, 65.1, 1], [32.8, 82.8, 1], [35.5, 87.1, 1], [40.9, 105.4, 2], [61.4, 60.0, 3], [62.4, 60.0, 2], [64.1, 59.0, 1], [89.5, 37.1, 2], [560.3, 794.6, 2], [713.6, 1013.4, 2]], "BEB_cross_section_Å²": {"10 eV": 0.0291, "12 eV": 0.112, "15 eV": 0.603, "20 eV": 1.86, "30 eV": 3.96, "50 eV": 5.95, "70 eV": 6.68, "100 eV": 6.94, "200 eV": 6.14, "500 eV": 3.95, "1000 eV": 2.49}, "its_peak": {"eV": 100, "Å²": 6.94}, "BEB_rate_coefficient_for_Maxwellian_electrons_m³_per_s": {"kT = 2 eV": {"value": 1e-16, "with_the_methods'_highest_and_lowest_ionisation_energies": [9.9e-17, 1.1e-16]}, "kT = 3 eV": {"value": 9.1e-16, "with_the_methods'_highest_and_lowest_ionisation_energies": [9e-16, 9.7e-16]}, "kT = 5 eV": {"value": 6.7e-15, "with_the_methods'_highest_and_lowest_ionisation_energies": [6.7e-15, 6.9e-15]}, "kT = 10 eV": {"value": 3.9e-14, "with_the_methods'_highest_and_lowest_ionisation_energies": [3.9e-14, 4e-14]}}, "on_G₀W₀'s_levels": {"G₀W₀_levels_[binding_eV,kinetic_eV,electrons,make-up]": [[8.7, 64.4, 1, "45% Ru 4d, 24% O 2p"], [9.9, 68.7, 2, "97% Ru 4d"], [10.4, 68.5, 2, "96% Ru 4d"], [13.4, 76.4, 1, "52% O 2p, 39% F 2p"], [13.9, 77.1, 4, "57% F 2p, 35% O 2p"], [14.2, 76.2, 1, "57% F 2p, 38% O 2p"], [15.2, 67.4, 2, "39% F 2p, 30% O 2p"], [15.5, 65.9, 2, "36% O 2p, 34% Ru 4d"], [16.4, 76.4, 1, "45% F 2p, 26% O 2p"], [16.8, 74.9, 1, "38% F 2p, 28% Ru 4d"], [29.5, 87.3, 2, "84% O 2s"], [35.4, 106.7, 2, "91% F 2s"], [54.3, 60.6, 4, "100% Ru 4p", "DFT's"], [56.7, 59.4, 2, "95% Ru 4p", "DFT's"], [78.5, 37.4, 2, "98% Ru 4s", "DFT's"], [524.9, 793.8, 2, "100% O 1s", "DFT's"], [673.0, 1012.9, 2, "100% F 1s", "DFT's"]], "BEB_cross_section_Å²": {"10 eV": 0.083, "12 eV": 0.485, "15 eV": 1.21, "20 eV": 2.89, "30 eV": 5.24, "50 eV": 7.39, "70 eV": 8.13, "100 eV": 8.3, "200 eV": 7.18, "500 eV": 4.55, "1000 eV": 2.84}, "its_peak": {"eV": 92, "Å²": 8.32}, "BEB_rate_coefficient_for_Maxwellian_electrons_m³_per_s": {"kT = 2 eV": 2.4e-16, "kT = 3 eV": 1.8e-15, "kT = 5 eV": 1.1e-14, "kT = 10 eV": 5.4e-14}, "agreement": "Its first level, at 8.69 eV, is 6% below ωB97M-V's vertical ionisation energy without its spin–orbit shift. Its peak is 20% above that on Hartree–Fock's levels, and its rate at kT = 3 eV is 94% above theirs."}, "in_ωB97M-V": {"dipole_moment_D": 0.81, "mean_polarisability_Å³": 5.83}, "atoms_in_ωB97X-D3(BJ)_Å": "Ru 0.000 0.000 0.000; O -0.726 -1.422 -0.202; F 1.238 1.224 0.589", "notes_on_the_results": {"doubts": ["Hartree–Fock settled in another electronic state than DFT's, so the sum on its levels is rougher than usual.", "The methods disagree on the spin of RuOF: the quartet is lower in r²SCAN-D4, by up to 0.03 eV. The relaxed RuOF is taken as the doublet in every method.", "In the reference determinant of B2GP-PLYP-D3(BJ), RuOF is a mixture of spins (⟨S²⟩ is 0.97, against 0.75 for a pure doublet), which makes B2GP-PLYP-D3(BJ) less sure."]}, "run_times": ["ωB97X-D3(BJ) relaxations of a neutral species, with its vibrations, and its single points in four functionals and with spin–orbit coupling, and its ions at that structure, its Hartree–Fock orbitals and its dipole in small fields, in PySCF (3 atoms): 580 s on 4 vCPUs (AMD EPYC).", "ωB97X-D3(BJ) single points of a neutral and its cation, with the neutral's Hartree–Fock orbitals and G0W0 levels, in PySCF (3 atoms): 59 s on 4 vCPUs (Intel Xeon)."]}